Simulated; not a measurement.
{"material": "amorphous SiO₂/largely crystalline HfO₂ with an oxide layer of 50% Nb and 50% Y", "family": "dipole layers between amorphous silica and largely crystalline hafnia", "design": {"dopant": "Nb", "codopant": "Y", "share": 50}, "added_cations_1e14_per_cm2": {"Nb": 3.63, "Y": 3.63}, "method": "Learned potentials made this structure. NEP89 quenched the two films, and PET-MAD relaxed them, and then, with every mass set to 25 u, melted the middle of the stack at 5000 K, held it at 3200 K for 4.5 ps, cooled it to 1400 K in 9 ps and then to 100 K, and relaxed it. r²SCAN at 500 eV (PAW, Γ point, dipole correction) then relaxed it for up to 12 steps, towards 0.12 eV/Å. Atoms tagged 0 stayed where the potentials put them, and those tagged 2 moved as one body. The undoped stacks' and crystalline oxides' values were calculated beforehand in the DFT code, with the same PAW files. A threshold shift is the vacuum step of a blank, which is the same stack with a layer of HfO₂, less this stack's.", "check_against_measurements": "This method missed its check: for six elements, differences between mean shifts were 0.32 V off, where 0.25 was allowed and predicting no change gives 0.44. That supports a large change's direction, and not its size. The other quantities are unchecked. No measured shift was compared for Nb. Measured with Y alone, in other stacks: −0.14 V for 0.1 nm of its oxide, and −0.22 V for 0.7 nm (Zheng et al., IEEE Transactions on Electron Devices, 2022).", "limits": "There is no silicon channel, gate metal or fixed charge, and the layer was put at the interface by hand. The potentials have no explicit long-range electrostatics. PET-MAD's energies favour large dipoles more than r²SCAN's do, so it probably exaggerates differences between layers. The slab's free faces can set its gap. The melt's height is fixed by an assumed volume for each oxide, which the added thickness mostly repeats.", "note": "This is one small glass. Its step scatters from glass to glass by 0.6 to 1.2 V, depending on the layer, so only the mean of many is a prediction. A state's shares are as the DFT code divides it among the atoms, and another division would give other shares.", "zero_of_the_shifts": "The blank only adds HfO₂ to HfO₂, which should shift nothing, yet its vacuum step lies 0.26 ± 0.05 V from that of the stack with no layer, for an unknown cause. So the zero of these shifts is unsure by about that much, and those from the blank were mostly more negative than the measured ones. This layer's mean shift is negative from the blank and positive from the stack with no layer, so the calculation doesn't show which way it moves a threshold.", "threshold_shift_of_all_cells_V": {"mean": -0.158, "standard_error": 0.061, "cells": 126, "mean_from_the_stack_with_no_layer": 0.104}, "r2SCAN": {"vacuum_step_hafnia_less_silica_eV": -0.583, "slab_gap_eV": 3.59, "highest_filled_state_shares": {"O": 0.95, "Si": 0.0, "Hf": 0.05, "Y": 0.0, "Nb": 0.0}, "lowest_empty_state_shares": {"O": 0.3, "Si": 0.0, "Hf": 0.03, "Y": 0.01, "Nb": 0.66}, "threshold_shift_V": -1.025, "largest_force_left_eV_per_angstrom": 0.107, "dopants": {"Nb": {"effective_coordination_number": 4.82, "oxygen_bond_angstrom": 1.93, "share_of_its_oxygens_on_Si": 0.17, "share_of_its_oxygens_on_Hf": 0.44}, "Y": {"effective_coordination_number": 5.04, "oxygen_bond_angstrom": 2.237, "share_of_its_oxygens_on_Si": 0.29, "share_of_its_oxygens_on_Hf": 0.35}}, "Si_O_Si_bridges": 45, "oxygens_on_one_Si": 6, "O_O_bonds": 0}, "structure_from_the_learned_potentials": {"cell_angstrom": [10.5, 10.5, 29.0], "elements": "O O O Si O Si O Si O O O Si Si O Si O Si O O Si O O O Si Si O O O Si Si O Si O Si O Si O Si O Si O O Si O Si O O O O Si O O O O O O O O O O Si O Si O Si O O O O O Si O Hf Hf O Hf O O O O O O Hf O Hf Hf O Hf O Hf O O O O O Hf Hf Hf O O Hf O Hf O O O O Hf Hf O O O Hf O O O Hf O O Hf O O O Hf O O O O O O Hf O Hf O O O Hf O O Hf O O Hf O O O O Y O O O O Nb O Nb O O O Y Nb O O O Y Nb O Y O", "tags": "111010011010001111101001000000111001010101100100101101010011110010001110222112122122121111221112111212121121212122121122212221212111212212121221111111111111111111111111", "positions_angstrom": [[2.528, 5.768, 9.658], [5.443, 0.567, 12.518], [4.65, 0.336, 9.702], [3.048, 6.274, 8.273], [5.244, 7.055, 10.407], [3.704, 4.766, 5.807], [3.866, 1.414, 7.318], [4.387, 0.222, 11.348], [9.92, 9.292, 13.647], [5.513, 8.206, 5.193], [9.675, 2.208, 14.715], [8.765, 9.824, 6.126], [5.03, 0.634, 8.135], [2.208, 0.648, 5.369], [1.544, 6.739, 10.515], [7.537, 10.176, 13.909], [5.663, 7.544, 8.849], [6.81, 8.624, 9.265], [8.536, 1.45, 9.637], [8.962, 6.721, 6.317], [4.655, 6.579, 12.799], [8.94, 5.704, 7.596], [10.147, 10.12, 5.281], [4.157, 7.516, 11.567], [7.987, 1.631, 8.112], [7.657, 6.452, 5.346], [0.04, 3.918, 8.754], [5.44, 9.821, 7.243], [5.764, 9.775, 5.636], [8.961, 4.293, 8.393], [3.164, 1.273, 11.692], [8.668, 9.905, 12.802], [0.416, 0.313, 9.842], [3.611, 1.467, 5.718], [2.461, 5.691, 5.204], [7.806, 5.214, 11.124], [8.666, 0.412, 7.315], [9.809, 1.286, 10.61], [1.766, 6.825, 7.451], [0.418, 9.404, 8.959], [6.324, 6.992, 7.39], [8.088, 4.353, 9.743], [2.759, 2.839, 12.014], [6.371, 1.542, 8.185], [6.106, 6.777, 5.785], [9.432, 0.693, 12.092], [8.414, 3.063, 7.463], [5.112, 5.533, 5.382], [1.191, 8.14, 9.713], [1.471, 6.856, 5.842], [4.113, 9.133, 11.606], [9.388, 8.843, 9.231], [4.819, 0.511, 5.041], [3.962, 3.88, 12.351], [8.879, 8.308, 6.722], [6.281, 4.879, 11.576], [3.632, 4.993, 7.428], [3.628, 3.132, 5.395], [2.534, 7.195, 11.68], [10.27, 2.799, 11.05], [8.148, 8.293, 10.139], [8.102, 9.063, 11.563], [1.202, 9.896, 5.788], [1.726, 8.403, 5.308], [5.141, 4.971, 12.732], [1.096, 9.805, 7.392], [4.09, 7.516, 8.471], [7.354, 10.024, 5.309], [6.452, 2.289, 14.357], [2.122, 3.416, 10.611], [0.648, 3.966, 10.268], [10.402, 6.494, 5.575], [4.283, 9.411, 23.525], [9.54, 9.406, 23.537], [5.43, 0.658, 23.959], [3.417, 9.428, 19.789], [4.416, 4.185, 20.066], [0.504, 2.406, 22.141], [1.891, 4.156, 20.314], [5.756, 5.91, 22.14], [5.426, 4.161, 23.954], [6.614, 7.193, 16.517], [4.279, 5.907, 23.524], [8.286, 2.406, 21.954], [6.021, 0.639, 18.444], [1.621, 0.658, 22.423], [7.177, 4.118, 20.302], [0.742, 7.704, 18.498], [2.013, 2.548, 18.323], [8.657, 5.951, 19.962], [0.507, 9.408, 22.142], [8.281, 5.91, 21.953], [1.949, 0.615, 20.123], [7.362, 2.439, 18.267], [3.721, 7.81, 15.991], [1.616, 7.657, 22.419], [5.96, 4.117, 18.639], [3.391, 2.382, 19.801], [7.193, 7.678, 20.324], [2.99, 0.663, 23.898], [0.747, 0.744, 18.362], [0.183, 7.652, 23.952], [3.335, 5.915, 19.785], [5.426, 7.658, 23.956], [4.829, 9.437, 18.163], [7.208, 0.706, 20.229], [8.244, 0.658, 23.916], [6.035, 7.764, 18.56], [4.28, 2.407, 23.527], [4.506, 0.644, 19.996], [3.029, 5.904, 21.936], [10.0, 2.466, 18.108], [1.617, 4.156, 22.42], [3.035, 9.419, 21.937], [4.844, 2.427, 18.277], [5.761, 9.411, 22.145], [8.624, 2.389, 19.832], [6.683, 4.496, 16.679], [2.986, 4.159, 23.893], [9.538, 2.404, 23.537], [0.501, 5.905, 22.137], [9.766, 7.621, 19.996], [8.241, 7.658, 23.91], [6.871, 4.158, 22.436], [0.183, 4.155, 23.955], [4.105, 0.042, 15.239], [3.033, 2.406, 21.936], [9.76, 0.733, 19.987], [2.987, 7.66, 23.888], [9.782, 5.913, 17.983], [8.689, 9.463, 19.84], [1.067, 7.791, 16.456], [9.535, 5.904, 23.536], [10.156, 9.447, 18.324], [8.24, 4.157, 23.91], [8.29, 9.416, 21.954], [0.727, 4.122, 18.665], [0.187, 0.655, 23.957], [1.943, 7.709, 20.205], [6.875, 0.659, 22.44], [4.485, 7.642, 19.958], [5.76, 2.408, 22.146], [6.87, 7.659, 22.437], [1.873, 5.833, 18.349], [0.457, 5.531, 10.87], [7.323, 5.974, 18.518], [7.333, 9.386, 18.393], [7.893, 2.639, 16.021], [8.971, 4.66, 15.57], [9.068, 7.381, 15.624], [1.635, 2.759, 13.22], [6.505, 0.711, 16.376], [5.933, 0.606, 14.47], [5.538, 4.782, 14.252], [8.216, 5.99, 16.645], [8.118, 6.731, 10.544], [2.24, 9.335, 18.115], [0.582, 6.236, 14.008], [0.75, 0.877, 14.278], [0.231, 7.812, 14.784], [8.728, 4.826, 12.358], [4.74, 5.832, 18.143], [1.297, 0.497, 16.369], [10.164, 4.143, 13.675], [2.833, 9.382, 16.057], [1.776, 9.207, 14.473], [4.963, 5.981, 15.86], [9.742, 4.192, 20.044]]}, "structure_after_r2SCAN": {"cell_angstrom": [10.5, 10.5, 29.0], "elements": "O O O Si O Si O Si O O O Si Si O Si O Si O O Si O O O Si Si O O O Si Si O Si O Si O Si O Si O Si O O Si O Si O O O O Si O O O O O O O O O O Si O Si O Si O O O O O Si O Hf Hf O Hf O O O O O O Hf O Hf Hf O Hf O Hf O O O O O Hf Hf Hf O O Hf O Hf O O O O Hf Hf O O O Hf O O O Hf O O Hf O O O Hf O O O O O O Hf O Hf O O O Hf O O Hf O O Hf O O O O Y O O O O Nb O Nb O O O Y Nb O O O Y Nb O Y O", "tags": "111010011010001111101001000000111001010101100100101101010011110010001110222112122122121111221112111212121121212122121122212221212111212212121221111111111111111111111111", "positions_angstrom": [[2.569, 5.748, 9.654], [5.854, 0.669, 12.212], [4.658, 0.254, 9.654], [3.048, 6.274, 8.273], [5.333, 7.066, 10.379], [3.704, 4.766, 5.807], [3.866, 1.414, 7.318], [4.616, 0.236, 11.306], [10.376, 9.373, 13.281], [5.513, 8.206, 5.193], [10.122, 2.465, 14.379], [8.765, 9.824, 6.126], [5.03, 0.634, 8.135], [2.208, 0.648, 5.369], [1.662, 6.746, 10.556], [7.877, 10.112, 13.813], [5.684, 7.574, 8.825], [6.852, 8.652, 9.23], [8.6, 1.496, 9.607], [8.962, 6.721, 6.317], [4.86, 6.626, 12.822], [8.94, 5.704, 7.596], [10.147, 10.12, 5.281], [4.346, 7.565, 11.59], [7.987, 1.631, 8.112], [7.657, 6.452, 5.346], [0.04, 3.918, 8.754], [5.44, 9.821, 7.243], [5.764, 9.775, 5.636], [8.961, 4.293, 8.393], [3.409, 1.302, 11.672], [8.963, 9.886, 12.662], [0.485, 0.324, 9.801], [3.611, 1.467, 5.718], [2.461, 5.691, 5.204], [7.956, 5.276, 11.102], [8.666, 0.412, 7.315], [9.894, 1.335, 10.541], [1.766, 6.825, 7.451], [0.475, 9.401, 8.951], [6.324, 6.992, 7.39], [8.145, 4.331, 9.768], [3.003, 2.893, 11.749], [6.371, 1.542, 8.185], [6.106, 6.777, 5.785], [9.507, 0.774, 11.999], [8.414, 3.063, 7.463], [5.112, 5.533, 5.382], [1.217, 8.124, 9.76], [1.471, 6.856, 5.842], [4.352, 9.173, 11.69], [9.448, 8.861, 9.128], [4.819, 0.511, 5.041], [4.154, 3.994, 11.967], [8.879, 8.308, 6.722], [6.459, 4.976, 11.603], [3.632, 4.993, 7.428], [3.628, 3.132, 5.395], [2.73, 7.251, 11.627], [10.431, 2.815, 11.009], [8.227, 8.305, 10.047], [8.301, 9.024, 11.485], [1.202, 9.896, 5.788], [1.726, 8.403, 5.308], [5.255, 4.972, 12.669], [1.096, 9.805, 7.392], [4.09, 7.516, 8.471], [7.354, 10.024, 5.309], [7.103, 2.472, 13.773], [2.277, 3.298, 10.324], [0.801, 3.936, 10.178], [10.402, 6.494, 5.575], [5.207, 9.821, 23.077], [10.464, 9.816, 23.089], [6.354, 1.068, 23.511], [4.26, 9.822, 19.346], [5.284, 4.599, 19.649], [1.428, 2.816, 21.693], [2.778, 4.55, 19.851], [6.679, 6.32, 21.692], [6.35, 4.57, 23.506], [7.331, 7.561, 16.106], [5.203, 6.317, 23.076], [9.21, 2.816, 21.506], [6.825, 1.045, 18.071], [2.545, 1.068, 21.975], [8.06, 4.514, 19.85], [1.556, 8.094, 18.095], [2.849, 2.928, 17.87], [9.504, 6.337, 19.505], [1.43, 9.817, 21.694], [9.205, 6.319, 21.506], [2.816, 1.011, 19.686], [8.171, 2.851, 17.809], [4.44, 8.256, 15.538], [2.54, 8.066, 21.971], [6.766, 4.522, 18.228], [4.227, 2.793, 19.354], [8.079, 8.096, 19.853], [3.914, 1.072, 23.45], [1.546, 1.147, 17.973], [1.107, 8.062, 23.504], [4.17, 6.322, 19.342], [6.349, 8.068, 23.508], [5.654, 9.836, 17.776], [8.081, 1.115, 19.793], [9.168, 1.068, 23.468], [6.858, 8.189, 18.118], [5.204, 2.817, 23.079], [5.355, 1.052, 19.583], [3.953, 6.314, 21.488], [10.848, 2.864, 17.728], [2.541, 4.566, 21.972], [3.959, 9.828, 21.489], [5.658, 2.838, 17.858], [6.685, 9.821, 21.698], [9.476, 2.802, 19.371], [7.335, 4.93, 16.208], [3.91, 4.569, 23.445], [10.462, 2.813, 23.089], [1.425, 6.315, 21.689], [10.628, 8.006, 19.582], [9.164, 8.068, 23.462], [7.795, 4.568, 21.988], [1.107, 4.565, 23.507], [4.611, 0.482, 14.859], [3.957, 2.815, 21.488], [10.61, 1.127, 19.557], [3.911, 8.07, 23.44], [10.553, 6.304, 17.565], [9.525, 9.852, 19.388], [1.793, 8.14, 16.04], [10.459, 6.314, 23.088], [10.968, 9.832, 17.902], [9.164, 4.567, 23.462], [9.214, 9.825, 21.506], [1.567, 4.513, 18.227], [1.111, 1.065, 23.509], [2.816, 8.118, 19.765], [7.799, 1.069, 21.992], [5.345, 8.035, 19.534], [6.684, 2.818, 21.698], [7.794, 8.069, 21.989], [2.679, 6.243, 17.914], [0.66, 5.448, 10.959], [8.087, 6.333, 18.108], [8.159, 9.808, 17.932], [8.359, 3.018, 15.519], [9.667, 4.958, 15.265], [9.771, 7.714, 15.272], [1.933, 2.961, 12.962], [7.062, 1.142, 15.982], [6.447, 0.868, 14.142], [5.447, 4.644, 14.203], [8.92, 6.338, 16.263], [8.233, 6.736, 10.387], [3.035, 9.72, 17.671], [1.184, 6.417, 13.686], [1.132, 1.09, 13.937], [0.91, 8.043, 14.385], [8.907, 5.013, 12.335], [5.499, 6.234, 17.714], [1.906, 0.808, 15.943], [10.635, 4.398, 13.347], [3.401, 9.737, 15.608], [2.32, 9.507, 14.006], [5.583, 6.367, 15.481], [10.619, 4.6, 19.623]]}, "run_times": ["melt and quench of 2 cells with the learned potential PET-MAD, 64 runs (168 atoms): 2,430 to 6,181 s each on 4 vCPUs (AMD EPYC, Intel Xeon).", "r²SCAN relaxation, 128 runs (168 atoms): 105 to 1,023 s each on 16 vCPUs (AMD EPYC, Intel Xeon).", "HSE06 single point, 4 runs (168 atoms): 433 to 1,474 s each on 16 vCPUs (AMD EPYC, Intel Xeon)."]}